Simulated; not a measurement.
{"material": "amorphous SiO₂/largely crystalline HfO₂ with an oxide layer of 50% Ce and 50% Y", "family": "dipole layers between amorphous silica and largely crystalline hafnia", "design": {"dopant": "Y", "codopant": "Ce", "share": 50}, "added_cations_1e14_per_cm2": {"Ce": 3.63, "Y": 3.63}, "method": "Learned potentials made this structure. NEP89 quenched the two films, and PET-MAD relaxed them, and then, with every mass set to 25 u, melted the middle of the stack at 5000 K, held it at 3200 K for 4.5 ps, cooled it to 1400 K in 9 ps and then to 100 K, and relaxed it. r²SCAN at 500 eV (PAW, Γ point, dipole correction) then relaxed it for up to 12 steps, towards 0.12 eV/Å. Atoms tagged 0 stayed where the potentials put them, and those tagged 2 moved as one body. The undoped stacks' and crystalline oxides' values were calculated beforehand in the DFT code, with the same PAW files. A threshold shift is the vacuum step of a blank, which is the same stack with a layer of HfO₂, less this stack's.", "check_against_measurements": "This method missed its check: for six elements, differences between mean shifts were 0.32 V off, where 0.25 was allowed and predicting no change gives 0.44. That supports a large change's direction, and not its size. The other quantities are unchecked. No measured shift was compared for Ce. Measured with Y alone, in other stacks: −0.14 V for 0.1 nm of its oxide, and −0.22 V for 0.7 nm (Zheng et al., IEEE Transactions on Electron Devices, 2022).", "limits": "There is no silicon channel, gate metal or fixed charge, and the layer was put at the interface by hand. The potentials have no explicit long-range electrostatics. PET-MAD's energies favour large dipoles more than r²SCAN's do, so it probably exaggerates differences between layers. The slab's free faces can set its gap. The melt's height is fixed by an assumed volume for each oxide, which the added thickness mostly repeats.", "note": "This is one small glass. Its step scatters from glass to glass by 0.6 to 1.2 V, depending on the layer, so only the mean of many is a prediction. A state's shares are as the DFT code divides it among the atoms, and another division would give other shares.", "zero_of_the_shifts": "The blank only adds HfO₂ to HfO₂, which should shift nothing, yet its vacuum step lies 0.26 ± 0.05 V from that of the stack with no layer, for an unknown cause. So the zero of these shifts is unsure by about that much, and those from the blank were mostly more negative than the measured ones.", "threshold_shift_of_all_cells_V": {"mean": -0.413, "standard_error": 0.062, "cells": 125, "mean_from_the_stack_with_no_layer": -0.145}, "r2SCAN": {"vacuum_step_hafnia_less_silica_eV": -0.597, "slab_gap_eV": 1.291, "highest_filled_state_shares": {"Si": 0.0, "O": 0.95, "Hf": 0.04, "Ce": 0.01, "Y": 0.0}, "lowest_empty_state_shares": {"Si": 0.0, "O": 0.03, "Hf": 0.0, "Ce": 0.96, "Y": 0.0}, "threshold_shift_V": -1.315, "largest_force_left_eV_per_angstrom": 0.798, "dopants": {"Ce": {"effective_coordination_number": 4.02, "oxygen_bond_angstrom": 2.191, "share_of_its_oxygens_on_Si": 0.3, "share_of_its_oxygens_on_Hf": 0.7}, "Y": {"effective_coordination_number": 5.97, "oxygen_bond_angstrom": 2.262, "share_of_its_oxygens_on_Si": 0.1, "share_of_its_oxygens_on_Hf": 0.81}}, "Si_O_Si_bridges": 44, "oxygens_on_one_Si": 8, "O_O_bonds": 0}, "structure_from_the_learned_potentials": {"cell_angstrom": [10.5, 10.5, 29.0], "elements": "Si Si O O O O Si Si O Si Si Si O O Si O O O O O Si Si Si O Si Si O O Si Si O Si O O O O O Si Si O O O O O O O O O O O Si O Si O O O Si O O O Si O O O O O O O O Si Si O O O O O O O O Hf Hf O Hf Hf O O Hf O O Hf Hf O O O Hf O O O O O O O Hf O O Hf Hf Hf Hf O O Hf Hf O O O Hf Hf O O O O O O Hf O O Hf Hf O O O O Hf O O Hf O O O Hf O Hf O O O O O Ce Y O O O O O Y Y Ce O Ce Y O Ce O O O", "tags": "0101000101110111110101010110000011101111000110111011010110100001100110101222221122222221122112121212111111122221122122211121221212122111112211111111111111111111111111", "positions_angstrom": [[0.085, 1.847, 6.183], [1.004, 8.115, 9.216], [5.733, 1.923, 8.846], [3.171, 1.308, 11.883], [9.48, 2.924, 5.552], [9.494, 8.159, 6.123], [8.336, 3.964, 6.179], [2.854, 0.483, 13.238], [6.788, 7.422, 5.894], [3.176, 2.842, 11.337], [6.853, 1.313, 9.861], [4.825, 10.351, 14.405], [6.843, 3.628, 5.604], [2.275, 5.304, 13.531], [4.754, 7.312, 11.185], [9.385, 9.386, 14.306], [5.363, 5.865, 11.551], [1.615, 3.227, 11.512], [8.656, 5.58, 6.075], [4.361, 3.569, 12.185], [0.212, 9.227, 6.474], [0.436, 4.269, 11.08], [4.4, 2.756, 8.451], [9.802, 4.475, 12.244], [8.275, 7.118, 6.555], [8.795, 7.044, 9.599], [0.984, 8.897, 10.633], [4.267, 8.167, 5.112], [3.259, 9.254, 5.862], [3.869, 7.798, 8.23], [1.657, 8.867, 5.751], [5.261, 3.991, 5.866], [1.324, 0.321, 13.703], [8.322, 5.806, 10.512], [7.188, 4.322, 12.343], [4.216, 2.88, 5.24], [2.475, 6.124, 16.202], [7.121, 9.179, 11.016], [5.595, 4.604, 12.545], [3.576, 3.098, 9.785], [1.594, 2.156, 5.634], [10.28, 0.24, 5.987], [2.362, 7.375, 8.658], [4.718, 7.725, 9.61], [5.242, 0.982, 17.893], [8.092, 7.309, 8.176], [8.361, 1.634, 9.344], [5.983, 0.713, 13.681], [6.833, 1.776, 11.44], [3.715, 9.208, 7.433], [7.309, 0.989, 12.814], [8.434, 8.361, 10.51], [5.203, 6.975, 5.791], [8.428, 1.467, 13.847], [8.313, 3.641, 7.76], [5.911, 8.362, 11.702], [8.421, 5.385, 12.12], [0.012, 2.103, 7.785], [10.36, 6.952, 9.272], [4.516, 6.73, 7.231], [3.172, 1.799, 5.911], [5.078, 5.465, 5.166], [3.427, 1.845, 7.522], [3.284, 7.26, 11.841], [10.149, 3.663, 9.769], [3.462, 0.288, 5.355], [4.916, 3.97, 7.478], [3.851, 9.68, 13.24], [6.614, 10.199, 9.867], [9.313, 2.744, 8.653], [1.984, 6.424, 12.408], [0.502, 9.185, 8.093], [1.018, 7.534, 13.112], [4.271, 4.28, 22.075], [1.795, 2.525, 23.833], [4.604, 6.03, 23.887], [9.854, 2.523, 23.888], [1.795, 6.027, 23.834], [2.686, 7.866, 18.144], [1.652, 0.871, 16.014], [3.161, 9.527, 22.36], [7.044, 9.528, 23.832], [5.749, 7.776, 23.462], [0.497, 4.272, 23.462], [4.271, 0.778, 22.076], [1.743, 7.778, 21.874], [0.496, 7.773, 23.461], [0.334, 5.979, 20.014], [10.227, 6.777, 15.827], [0.5, 0.773, 23.463], [8.412, 9.526, 22.36], [2.836, 6.103, 20.194], [8.985, 4.34, 15.121], [9.524, 0.774, 22.075], [4.075, 2.586, 18.35], [6.994, 7.773, 21.874], [2.915, 2.442, 20.212], [1.795, 9.525, 23.833], [0.193, 7.67, 18.174], [7.045, 6.028, 23.834], [6.976, 6.266, 15.916], [0.014, 4.431, 17.918], [6.834, 4.34, 19.842], [2.724, 4.162, 18.303], [8.785, 0.764, 18.468], [9.398, 6.031, 18.603], [1.422, 4.224, 19.746], [3.16, 6.029, 22.36], [5.746, 0.776, 23.462], [4.603, 9.526, 23.887], [7.041, 2.525, 23.832], [9.288, 9.342, 18.327], [9.235, 2.698, 18.177], [9.854, 6.024, 23.885], [1.744, 4.276, 21.877], [8.055, 9.582, 16.576], [8.41, 2.523, 22.361], [8.411, 6.024, 22.36], [4.601, 2.53, 23.888], [8.155, 9.326, 20.126], [0.389, 2.413, 19.518], [5.354, 9.474, 15.592], [9.521, 4.272, 22.076], [8.201, 2.722, 20.118], [3.161, 2.528, 22.36], [6.993, 0.775, 21.876], [2.551, 9.462, 16.038], [5.746, 4.277, 23.463], [8.889, 0.684, 15.728], [6.991, 4.278, 21.877], [5.535, 2.846, 19.669], [1.744, 0.778, 21.875], [9.522, 7.775, 22.073], [6.656, 7.773, 19.64], [2.835, 9.561, 20.229], [0.377, 9.674, 19.658], [1.419, 7.843, 16.466], [0.141, 10.019, 16.65], [4.272, 7.778, 22.073], [9.854, 9.524, 23.887], [1.626, 0.749, 19.792], [7.938, 4.452, 18.094], [1.551, 7.833, 19.82], [2.025, 2.945, 15.484], [5.604, 9.472, 19.644], [8.188, 5.994, 20.252], [1.27, 5.691, 11.102], [10.376, 1.989, 16.422], [10.351, 9.168, 12.518], [6.806, 0.812, 19.609], [5.464, 4.666, 14.159], [8.132, 7.583, 18.191], [2.528, 1.079, 17.89], [3.625, 1.065, 14.661], [7.866, 10.062, 12.174], [3.976, 6.017, 18.236], [6.933, 4.083, 15.91], [4.402, 9.495, 17.688], [5.411, 7.677, 17.895], [0.352, 4.525, 15.435], [3.516, 4.469, 15.124], [8.43, 6.687, 13.071], [8.145, 7.635, 15.244], [4.889, 3.985, 16.989], [7.819, 2.184, 16.613], [5.63, 5.93, 19.74]]}, "structure_after_r2SCAN": {"cell_angstrom": [10.5, 10.5, 29.0], "elements": "Si Si O O O O Si Si O Si Si Si O O Si O O O O O Si Si Si O Si Si O O Si Si O Si O O O O O Si Si O O O O O O O O O O O Si O Si O O O Si O O O Si O O O O O O O O Si Si O O O O O O O O Hf Hf O Hf Hf O O Hf O O Hf Hf O O O Hf O O O O O O O Hf O O Hf Hf Hf Hf O O Hf Hf O O O Hf Hf O O O O O O Hf O O Hf Hf O O O O Hf O O Hf O O O Hf O Hf O O O O O Ce Y O O O O O Y Y Ce O Ce Y O Ce O O O", "tags": "0101000101110111110101010110000011101111000110111011010110100001100110101222221122222221122112121212111111122221122122211121221212122111112211111111111111111111111111", "positions_angstrom": [[0.085, 1.847, 6.183], [0.989, 8.079, 9.2], [5.733, 1.923, 8.846], [3.087, 1.255, 11.632], [9.48, 2.924, 5.552], [9.494, 8.159, 6.123], [8.336, 3.964, 6.179], [2.766, 0.279, 12.877], [6.788, 7.422, 5.894], [3.168, 2.824, 11.245], [6.865, 1.266, 9.783], [4.765, 10.091, 14.008], [6.843, 3.628, 5.604], [2.317, 5.05, 13.295], [4.78, 7.248, 11.119], [9.129, 9.269, 14.2], [5.349, 5.748, 11.285], [1.625, 3.262, 11.4], [8.656, 5.58, 6.075], [4.424, 3.433, 12.088], [0.212, 9.227, 6.474], [0.448, 4.297, 11.024], [4.4, 2.756, 8.451], [9.835, 4.423, 12.22], [8.275, 7.118, 6.555], [8.841, 6.985, 9.545], [0.896, 8.73, 10.685], [4.267, 8.167, 5.112], [3.259, 9.254, 5.862], [3.869, 7.798, 8.23], [1.657, 8.867, 5.751], [5.261, 3.991, 5.866], [1.244, 0.058, 13.342], [8.39, 5.743, 10.447], [7.224, 4.34, 12.244], [4.216, 2.88, 5.24], [2.623, 5.923, 15.782], [7.149, 9.113, 10.917], [5.606, 4.563, 12.358], [3.558, 3.198, 9.723], [1.594, 2.156, 5.634], [10.28, 0.24, 5.987], [2.362, 7.375, 8.658], [4.718, 7.788, 9.594], [5.298, 0.835, 17.407], [8.092, 7.309, 8.176], [8.376, 1.592, 9.289], [5.916, 0.585, 13.469], [6.816, 1.756, 11.336], [3.715, 9.208, 7.433], [7.267, 0.938, 12.674], [8.484, 8.299, 10.463], [5.203, 6.975, 5.791], [8.311, 1.514, 13.722], [8.313, 3.641, 7.76], [6.0, 8.234, 11.645], [8.482, 5.372, 12.066], [0.012, 2.103, 7.785], [10.383, 6.879, 9.14], [4.516, 6.73, 7.231], [3.172, 1.799, 5.911], [5.078, 5.465, 5.166], [3.427, 1.845, 7.522], [3.338, 7.153, 11.829], [10.134, 3.689, 9.739], [3.462, 0.288, 5.355], [4.916, 3.97, 7.478], [3.831, 9.539, 12.754], [6.639, 10.141, 9.776], [9.313, 2.744, 8.653], [2.044, 6.351, 12.421], [0.502, 9.185, 8.093], [1.224, 7.391, 13.417], [4.453, 4.216, 21.549], [1.976, 2.461, 23.307], [4.785, 5.966, 23.361], [10.035, 2.459, 23.361], [1.977, 5.964, 23.307], [2.878, 7.662, 17.615], [1.636, 0.718, 15.61], [3.342, 9.463, 21.834], [7.225, 9.465, 23.305], [5.93, 7.712, 22.935], [0.679, 4.208, 22.936], [4.453, 0.714, 21.55], [1.925, 7.714, 21.348], [0.678, 7.71, 22.935], [0.526, 5.952, 19.409], [10.164, 6.431, 15.722], [0.681, 0.709, 22.936], [8.593, 9.462, 21.834], [3.025, 5.986, 19.675], [8.945, 4.101, 14.662], [9.705, 0.71, 21.549], [4.223, 2.454, 17.935], [7.176, 7.71, 21.348], [3.098, 2.337, 19.713], [1.976, 9.461, 23.307], [0.407, 7.713, 17.664], [7.227, 5.965, 23.308], [6.898, 6.049, 15.678], [0.238, 4.297, 17.465], [7.038, 4.315, 19.337], [2.893, 4.047, 17.78], [9.141, 0.722, 18.108], [9.642, 5.985, 17.918], [1.612, 4.2, 19.238], [3.342, 5.965, 21.834], [5.928, 0.712, 22.936], [4.784, 9.462, 23.36], [7.223, 2.461, 23.306], [9.505, 9.282, 17.96], [9.427, 2.68, 17.833], [10.036, 5.96, 23.358], [1.925, 4.212, 21.351], [7.841, 9.703, 16.482], [8.592, 2.459, 21.835], [8.593, 5.96, 21.833], [4.782, 2.466, 23.362], [8.316, 9.246, 19.635], [0.562, 2.39, 19.153], [5.36, 9.068, 15.057], [9.703, 4.208, 21.55], [8.367, 2.673, 19.646], [3.343, 2.465, 21.834], [7.175, 0.712, 21.349], [2.494, 9.291, 15.657], [5.928, 4.214, 22.937], [8.845, 0.661, 15.534], [7.173, 4.214, 21.351], [5.744, 2.778, 19.148], [1.925, 0.715, 21.349], [9.704, 7.711, 21.546], [6.849, 7.692, 19.152], [3.039, 9.5, 19.628], [0.541, 9.566, 19.307], [1.52, 7.549, 15.879], [0.056, 10.026, 16.212], [4.454, 7.714, 21.547], [10.035, 9.46, 23.36], [1.719, 0.694, 19.317], [8.156, 4.427, 17.596], [1.76, 7.748, 19.286], [1.998, 2.712, 14.95], [5.779, 9.395, 19.18], [8.375, 5.97, 19.697], [1.159, 5.792, 11.126], [10.376, 1.992, 15.991], [10.134, 8.717, 12.54], [6.99, 0.746, 19.018], [5.444, 4.719, 13.934], [8.304, 7.532, 17.624], [2.578, 0.976, 17.42], [3.561, 0.768, 14.336], [7.881, 10.035, 12.043], [4.196, 5.89, 17.716], [7.002, 3.898, 15.527], [4.414, 9.376, 17.369], [5.61, 7.634, 17.401], [0.323, 4.293, 14.965], [3.567, 4.181, 14.848], [8.62, 6.738, 12.92], [7.595, 7.802, 15.315], [5.024, 3.798, 16.565], [7.776, 2.083, 16.526], [5.802, 5.865, 19.236]]}, "run_times": ["melt and quench of 2 cells with the learned potential PET-MAD, 64 runs (166 atoms): 2,122 to 6,489 s each on 4 vCPUs (AMD EPYC, Intel Xeon).", "r²SCAN relaxation, 128 runs (166 atoms): 437 to 18,633 s each on 16 vCPUs (AMD EPYC, Intel Xeon).", "HSE06 single point, 4 runs (166 atoms): 492 to 839 s each on 16 vCPUs (AMD EPYC)."]}